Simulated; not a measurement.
{"formula": "CsHgScCl6", "space_group": "P312", "property": "spin–orbit splittings at the band edges", "method": {"name": "r²SCAN with spin–orbit coupling", "program": "dft", "known_error": "In our tests on 11 semiconductors with no atom heavier than tellurium, r²SCAN's split-off energies were typically 5% under the measured ones (in Carrier and Wei, arXiv:cond-mat/0403409), while its gaps are usually too narrow, and its spin splittings have had only one test against measurement (Sakano et al., arXiv:1205.3005)."}, "notes": ["The bands, and so the gap, were made self-consistent with spin–orbit coupling, with no atom moved.", "Coordinates of k are in the reciprocal axes of the conventional cell.", "The remaining notes are on the crystal's structure and ground state.", "The gap of a halide in r²SCAN+rVV10 is typically 25 to 35% too narrow, by our tests."], "structure": {"cell": {"a": 6.722, "c": 7.629}, "sites": [["Cs", "1a", 0, 0, 0], ["Hg", "1d", "1/3", "2/3", 0.5], ["Sc", "1f", "2/3", "1/3", 0.5], ["Cl", "6l", 0.382, 0.0199, 0.3068]], "relaxed_in": "r²SCAN+rVV10", "starting_structure": "a calculated one from the Alexandria database"}, "values": {"r²SCAN_gap_without_the_coupling_eV": 3.17, "r²SCAN_gap_with_the_coupling_eV": 3.13, "valence_top_at": "near k = (0, 0, 0.17)", "conduction_bottom_at": "Γ", "valence_spin_splitting_meV": 14, "valence_spin_splitting_coefficient_α_eV_Å": 0.12, "conduction_spin_splitting_meV": 0, "conduction_spin_splitting_coefficient_α_eV_Å": "under 0.05"}, "ground_state": {"method": "r²SCAN+rVV10", "program": "dft", "energy_above_hull_meV_per_atom": 59, "magnetic_order": "none"}, "notes_on_the_results": {"notes": ["Without the coupling, neither edge is a threefold level that lies clear of the other bands, so no split-off energy is given.", "Spins at the valence edge: the band's two branches lie 14 meV apart. The edge lies 0.137 Å⁻¹ from Γ, where time reversal makes them meet, and 7.0 meV higher than the band there. Near Γ they part by 2αk, with a linear coefficient α of 0.12 eV Å along [0 0 1] and next to nothing across it. The spins keep mostly to one axis, along [0 0 1]. Their component along it makes up 100% of their squared length, with each direction of k weighted by its splitting squared. Rashba's pattern makes up 0% of the spins' squared length, with the same weights.", "Spins at the conduction edge: the band's two branches lie within 1 meV of each other. Near Γ they have no splitting that is linear in k, or one with a coefficient under 0.05 eV Å. The fit gives about 0.009, which is too small to be resolved here."]}, "run_times": {"this_property": ["r²SCAN single point, 2 runs (9 atoms): 7 s (48 k-points) and 20 s (150 k-points) on 4 vCPUs (Intel Xeon).", "r²SCAN single point with band energies, 3 runs (9 atoms, 48 k-points): from 10 s (bands at 7 k-points) to 19 s (bands at 33 k-points) on 4 vCPUs (Intel Xeon), summing to 44 s.", "r²SCAN+SOC single point with band energies (9 atoms, 48 k-points, with a search for the band edges over many further k-points): 30 s on 16 vCPUs (Intel Xeon).", "Together these used 13 vCPU-minutes."]}}